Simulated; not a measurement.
{"material": "amorphous ZrO₂", "defect": "Be in place of Zr", "method": "These results are calculated by density functional theory, in the hybrid HSE06 unless a key names another functional. The film is modelled by 6 periodic cells, with no surface, which were chosen from 12 for a low energy and a wide gap. First the learned potential PET-MAD-S 1.6 quenched them from the melt at about 70 K/ps, with springs to keep hot anions from pairing. r²SCAN then aged each by keeping whichever of over 100 local disturbances lowered it, and r²SCAN+rVV10 relaxed it to zero stress. Plain r²SCAN then relaxed its atoms once more. Each site is a random Zr atom of a cell. The film only relaxes about the defect, and isn't melted or annealed with it, so an impurity that was there during growth may be bonded otherwise. Our plane-wave PAW DFT code relaxed each charge at fixed volume and spin, first in r²SCAN (500 eV) from distorted starts and from the neighbouring charges' structures, and then in HSE06 (450 eV) from the best of those, at Γ. Spin–orbit coupling and zero-point motion are left out. Charged cells have Kumagai and Oba's correction, and vertical levels that of Gake et al., both in our own code, with the film's dielectric constants from perturbation theory in r²SCAN, at Γ in one to three of its cells. A carrier that is trapped away from the defect gets a point charge of its own, even in a neutral cell. Where such a neutral has one pair and no spin, the defect's point charge is shifted by the dipole of the ions' moves. With a distant carrier the correction is rough, and can be off by more than the error stated below.", "known_error": "In our tests, mostly on vacancies, H and main-group guests in oxides and nitrides, a site's thermodynamic level in HSE06 moved by 0.05 eV in VASP at the same structures (root mean square), by 0.2 in a cell four times as large, and by 0.2 with 60% more starts, which moved a mean of six sites by 0.1. Most hardly moved, and a few by 1 eV or more. Those starts moved HSE06's vertical levels by 0.4 eV, and formation energies in both HSE06 and r²SCAN by 0.2, apart from two sites in Si₃N₄. Where we compared them, HSE06's gaps of such cells lay from about 1.5 eV under measured ones (SiO₂ and AlN) to about 1 over (Nb₂O₅), so whether a level near an edge is in a real film's gap isn't settled.", "check_against_measurements": "In HSE06, eleven vertical levels in amorphous oxides were 0.9 eV from measured absorption, photoemission and detrapping energies (root mean square), which misses our bar of 0.6, though an absorption also has the attraction that these leave out. The error in a change was 1.2 eV, against 2.1 for predicting none. HSE06's thermodynamic levels in two silicate glasses failed against redox potentials in melts: under 80% of pairs were in order, and changes were worse than predicting none. A melt compensates each charge and these cells don't, and the errors follow the defect's charge, by about 1 eV for each unit.", "definitions": "A level is the Fermi level at which two relaxed charges are equal in energy, whatever barrier lies between them. A vertical level keeps the atoms of its first charge, and has no attraction between electron and hole. Each method's edges are its own highest filled and lowest empty levels of the same cell with nothing added. They can be tail states, and they and the film's own traps can lie on the miscoordinated atoms that a fast quench leaves. U is the level at which a charge gains an electron less that at which it loses one. It is given only at sites where every carrier is on or beside the defect, and the spin on the Be changes in both steps with no bond between anions made or broken, so its mean needn't be the difference of the mean levels. A carrier counts as spread if under about half of it lies in a sphere of 15 atoms' volume. So small a cell can't hold a shallow, hydrogen-like state. A state with no unpaired electron is spin-restricted. Each method has its own state of each charge, which is the lowest that it found before any correction, except that one with a spread carrier has to be 0.7 eV lower to count, and one with a carrier trapped elsewhere 0.5 eV. Charges that weren't tried can be lower, as the film itself can trap further carriers. A bond is any contact within 0.45 Å of the covalent radii's sum that no third atom bridges at over 80°. But two cations, or two anions, that have two N or O neighbours in common count as bonded only if they share a filled orbital near the gap. Formation energies have the Fermi level at the method's own valence edge, and exchange atoms with hcp Be and ω-Zr. They leave out what the glass itself gained, where undoing the defect shows a gain. If the Be held all the change, its formal valence would be the charge plus 4. An atom's spin or share is that in its Voronoi cell. Where a state lists contacts between the film's cations, two that have an N or O neighbour in common appear only if they share a filled orbital near the gap. A real bond can be missing from that list.", "charges_tried": ["0", "−1", "−2"], "site": "6 of 6", "place_angstrom": [5.81, 6.78, 0.9], "bonds_of_the_Zr_that_was_there_in_r2scan": "O at 2.11, O at 2.12, O at 2.15, O at 2.17, O at 2.19, O at 2.24, O at 2.35 Å", "the_host_cells_atoms_by_number_of_bonds_in_r2scan": {"O": {"2": 3, "3": 46, "4": 23}, "Zr": {"5": 1, "6": 15, "7": 19, "8": 1}}, "structure_before_relaxing_made_from_the_r2scan_host": {"lattice_angstrom": [[10.994, 0.081, 0.074], [0.081, 10.905, 0.126], [0.074, 0.126, 11.398]], "positions_angstrom": {"O1": [4.86, 6.27, 2.72], "O2": [1.33, 9.78, 9.16], "O3": [1.56, 4.63, 2.19], "O4": [8.63, 9.08, 5.44], "O5": [1.15, 8.59, 0.86], "O6": [3.17, 3.55, 7.18], "O7": [1.29, 1.63, 1.76], "O8": [3.25, 0.79, 4.55], "O9": [8.78, 1.88, 11.35], "O10": [1.94, 6.89, 8.3], "O11": [4.23, 0.2, 7.14], "O12": [4.74, 4.0, 4.58], "O13": [1.36, 8.25, 5.72], "O14": [10.68, 7.02, 3.38], "O15": [9.12, 9.49, 0.29], "O16": [6.85, 5.17, 5.95], "O17": [9.93, 2.84, 2.06], "O18": [4.96, 5.86, 8.53], "O19": [7.55, 9.6, 9.31], "O20": [2.74, 5.62, 5.71], "O21": [7.05, 10.8, 6.62], "O22": [7.15, 7.21, 10.56], "O23": [6.08, 8.7, 4.34], "O24": [2.41, 1.27, 8.63], "O25": [8.53, 10.79, 3.04], "O26": [8.61, 3.41, 7.22], "O27": [5.68, 0.13, 3.44], "O28": [7.58, 5.42, 1.07], "O29": [0.25, 1.06, 4.26], "O30": [7.29, 3.99, 10.38], "O31": [9.87, 10.48, 9.27], "O32": [3.7, 9.11, 5.3], "O33": [3.99, 8.4, 8.26], "O34": [10.1, 6.32, 1.08], "O35": [4.88, 6.81, 5.82], "O36": [9.74, 4.17, 11.08], "O37": [2.22, 6.03, 0.09], "O38": [5.79, 3.35, 7.77], "O39": [5.4, 1.76, 5.48], "O40": [8.26, 4.4, 3.23], "O41": [3.13, 10.69, 11.05], "O42": [10.56, 3.95, 4.82], "O43": [4.65, 7.76, 10.76], "O44": [3.84, 3.52, 2.21], "O45": [0.65, 4.57, 8.17], "O46": [1.56, 3.14, 10.99], "O47": [7.77, 1.54, 8.84], "O48": [0.28, 0.12, 0.01], "O49": [0.97, 2.34, 6.91], "O50": [8.19, 2.13, 5.07], "O51": [9.76, 0.25, 6.69], "O52": [10.43, 7.45, 10.1], "O53": [6.68, 10.76, 0.66], "O54": [9.17, 5.47, 8.89], "O55": [4.88, 5.27, 11.4], "O56": [10.93, 6.08, 6.26], "O57": [7.51, 7.74, 2.2], "O58": [3.2, 4.48, 9.71], "O59": [2.13, 3.36, 4.54], "O60": [9.99, 8.19, 7.39], "O61": [2.49, 6.91, 3.2], "O62": [8.65, 6.5, 4.8], "O63": [4.62, 2.54, 10.69], "O64": [10.85, 9.64, 4.29], "O65": [10.77, 2.22, 9.39], "O66": [2.59, 9.57, 2.97], "O67": [6.43, 2.47, 2.07], "O68": [5.2, 10.3, 9.78], "O69": [3.85, 0.82, 1.68], "O70": [1.78, 10.8, 6.7], "O71": [5.13, 8.7, 1.71], "O72": [6.96, 8.06, 7.41], "Zr73": [1.81, 3.17, 8.94], "Zr74": [4.86, 4.76, 6.45], "Zr75": [8.81, 6.31, 2.68], "Zr76": [0.59, 2.77, 3.28], "Zr77": [10.78, 2.15, 0.3], "Zr78": [8.27, 11.0, 10.63], "Zr79": [2.06, 10.68, 1.35], "Zr80": [8.59, 9.63, 7.56], "Zr81": [4.85, 0.69, 11.36], "Zr82": [5.99, 8.37, 9.26], "Zr83": [1.09, 4.3, 6.12], "Zr84": [8.92, 3.3, 9.26], "Zr85": [1.01, 6.73, 1.73], "Zr86": [5.31, 10.55, 5.5], "Zr87": [2.97, 1.64, 6.38], "Zr88": [1.74, 10.13, 4.79], "Zr89": [10.83, 6.56, 8.28], "Zr90": [9.38, 0.24, 4.6], "Zr91": [4.16, 8.17, 3.35], "Zr92": [8.58, 4.17, 5.24], "Zr93": [4.9, 2.08, 3.3], "Zr94": [6.91, 7.29, 5.61], "Zr95": [7.09, 1.93, 6.89], "Zr96": [8.93, 6.11, 10.81], "Zr97": [6.99, 9.75, 2.47], "Zr98": [0.28, 0.51, 7.99], "Zr99": [10.95, 9.33, 10.79], "Zr100": [10.35, 7.87, 5.25], "Zr101": [8.01, 3.36, 1.32], "Zr102": [3.33, 10.3, 8.94], "Zr103": [2.94, 4.11, 0.49], "Zr104": [3.01, 7.53, 6.56], "Zr105": [3.26, 4.99, 3.58], "Zr106": [5.44, 4.09, 9.67], "Zr107": [3.37, 6.56, 9.74], "Be108": [5.81, 6.78, 0.9]}}, "gap_in_hse06_ev": 5.24, "gap_in_r2scan_ev": 4.07, "levels": [{"charges": "0/−1", "above_valence_edge_in_hse06_ev": 2.36, "below_conduction_edge_in_hse06_ev": 2.88, "above_valence_edge_in_r2scan_ev": 1.44, "notes_on_hse06": ["Here a carrier lies mainly on the film's atoms beyond the defect's first neighbours at charge 0 and −1, in a trap that the film has anyway or that the defect made."]}, {"charges": "−1/−2", "above_valence_edge_in_hse06_ev": 1.4, "below_conduction_edge_in_hse06_ev": 3.84, "above_valence_edge_in_r2scan_ev": 0.77, "notes_on_hse06": ["Here a carrier lies mainly on the film's atoms beyond the defect's first neighbours at charge −1, in a trap that the film has anyway or that the defect made."]}, {"charges": "0/−2", "above_valence_edge_in_hse06_ev": 1.88, "below_conduction_edge_in_hse06_ev": 3.36, "above_valence_edge_in_r2scan_ev": 1.1, "notes_on_hse06": ["Here a carrier lies mainly on the film's atoms beyond the defect's first neighbours at charge 0, in a trap that the film has anyway or that the defect made."]}], "states_in_hse06": [{"charge": "0", "unpaired_electrons": 0, "carriers": "some trapped elsewhere in the film", "lowest_of_the_charges_tried_at_fermi_levels": "below 1.88 eV", "formation_energy_in_r2scan_ev": 6.66, "correction_included_in_hse06_ev": 0.16, "bonds_of_the_added_Be": "O at 1.55, O at 1.58, O at 1.62 Å", "new_bonds_between_anions": ["O39–O50 at 1.44 Å"], "trapped_pairs": [{"what": "two holes, in a new bond", "mainly_on": [{"atom": "O39", "from_the_added_atom_angstrom": 7.0, "bonds": "O at 1.45, Zr at 2.17, Zr at 2.44 Å"}, {"atom": "O50", "from_the_added_atom_angstrom": 7.7, "bonds": "O at 1.45, Zr at 2.12, Zr at 2.23 Å"}]}], "other_minima": [{"uncorrected_energy_over_this_in_hse06_ev": 0.2, "unpaired_electrons": 0}], "unpaired_electrons_tried_in_either_method": [0, 2], "starts": {"HSE06": 4, "r²SCAN": 28}, "largest_force_ev_per_angstrom": 0.028, "relaxed_positions_of_atoms_that_moved_over_0.15_angstrom": {"O1": [4.91, 6.3, 3.9], "O2": [1.57, 10.0, 9.17], "O3": [1.56, 4.54, 2.33], "O4": [8.69, 9.24, 5.36], "O5": [1.26, 8.46, 0.72], "O6": [3.03, 3.66, 7.24], "O8": [3.69, 0.97, 4.55], "O9": [8.88, 1.69, 11.33], "O10": [1.93, 7.17, 8.39], "O11": [4.52, 0.91, 6.97], "O12": [4.52, 3.58, 4.98], "O14": [10.65, 6.84, 3.45], "O15": [9.28, 9.43, 0.24], "O16": [6.6, 5.1, 5.93], "O18": [4.75, 6.14, 8.67], "O19": [7.35, 9.41, 9.27], "O21": [6.92, 10.9, 6.71], "O22": [6.98, 6.51, 9.99], "O23": [5.93, 8.8, 4.32], "O24": [2.48, 1.41, 8.53], "O25": [8.58, 10.7, 2.92], "O26": [8.21, 3.2, 7.29], "O27": [5.9, 0.25, 3.58], "O28": [7.75, 5.3, 1.02], "O30": [7.31, 3.71, 10.41], "O33": [4.23, 9.04, 7.95], "O35": [4.84, 6.93, 6.38], "O37": [1.93, 5.91, 0.11], "O38": [5.57, 3.62, 8.15], "O39": [6.82, 2.39, 4.98], "O40": [8.08, 4.26, 3.24], "O41": [3.61, 10.95, 11.1], "O42": [10.39, 3.84, 4.92], "O43": [4.53, 8.14, 10.41], "O44": [4.04, 3.77, 2.38], "O45": [0.76, 4.72, 8.2], "O47": [7.94, 1.3, 8.92], "O48": [0.52, 0.09, 0.0], "O50": [8.17, 1.93, 4.76], "O51": [9.89, 0.15, 6.61], "O53": [6.64, 10.6, 0.66], "O54": [9.28, 5.33, 8.88], "O55": [4.61, 5.91, 11.54], "O57": [7.73, 7.81, 2.69], "O58": [3.21, 4.63, 9.8], "O59": [2.01, 3.34, 4.65], "O61": [2.58, 6.83, 3.0], "O62": [8.54, 6.36, 4.89], "O63": [4.67, 3.2, 11.15], "O64": [10.88, 9.52, 4.16], "O67": [6.37, 2.28, 1.7], "O68": [5.45, 11.8, 9.56], "O69": [3.97, 1.08, 1.77], "O70": [1.91, 10.98, 6.54], "O71": [5.09, 8.26, 1.62], "O72": [7.09, 8.01, 7.08], "Zr74": [4.71, 4.84, 6.68], "Zr78": [8.25, 10.78, 10.64], "Zr79": [2.31, 10.85, 1.31], "Zr81": [5.2, 1.29, 11.54], "Zr82": [6.03, 7.89, 8.82], "Zr83": [0.95, 4.36, 6.16], "Zr87": [2.85, 1.9, 6.21], "Zr90": [9.43, 0.1, 4.5], "Zr92": [8.26, 3.98, 5.31], "Zr93": [5.04, 2.18, 3.31], "Zr94": [6.65, 7.09, 5.31], "Zr95": [6.41, 1.72, 7.74], "Zr99": [11.1, 9.36, 10.71], "Zr102": [3.67, 10.71, 9.05], "Zr104": [3.01, 7.75, 6.69], "Zr105": [3.25, 4.98, 3.79], "Zr106": [5.58, 4.69, 10.0], "Zr107": [3.14, 6.68, 9.95], "Be108": [4.91, 7.35, 0.38]}}, {"charge": "−1", "unpaired_electrons": 1, "carriers": "some trapped elsewhere in the film", "formation_energy_in_r2scan_ev": 8.1, "correction_included_in_hse06_ev": 0.39, "bonds_of_the_added_Be": "O at 1.54, O at 1.57, O at 1.62 Å", "atoms_with_most_spin": [{"atom": "O39", "spin": 0.79, "from_the_added_atom_angstrom": 7.1, "bonds": "Zr at 2.31, Zr at 2.34, Zr at 2.55 Å"}, {"atom": "O12", "spin": 0.13, "from_the_added_atom_angstrom": 5.9, "bonds": "Zr at 2.10, Zr at 2.20, Zr at 2.26, Zr at 2.67 Å"}], "other_minima": [{"uncorrected_energy_over_this_in_hse06_ev": 0.08, "unpaired_electrons": 1}, {"uncorrected_energy_over_this_in_hse06_ev": 0.78, "unpaired_electrons": 1, "carriers": "on or beside the defect"}], "unpaired_electrons_tried_in_either_method": [1], "starts": {"HSE06": 3, "r²SCAN": 23}, "largest_force_ev_per_angstrom": 0.023, "relaxed_positions_of_atoms_that_moved_over_0.15_angstrom": {"O1": [4.91, 6.3, 3.92], "O2": [1.57, 9.98, 9.18], "O3": [1.56, 4.55, 2.33], "O4": [8.73, 9.28, 5.38], "O5": [1.25, 8.48, 0.74], "O6": [3.04, 3.65, 7.25], "O8": [3.67, 0.96, 4.55], "O9": [8.88, 1.69, 11.32], "O10": [1.93, 7.15, 8.4], "O11": [4.49, 0.86, 7.0], "O12": [4.45, 3.61, 4.98], "O14": [10.67, 6.83, 3.45], "O15": [9.27, 9.43, 0.24], "O16": [6.62, 5.05, 5.89], "O18": [4.76, 6.13, 8.69], "O19": [7.35, 9.4, 9.27], "O21": [6.92, 10.87, 6.72], "O22": [6.99, 6.5, 10.0], "O24": [2.45, 1.41, 8.56], "O25": [8.63, 10.64, 2.89], "O26": [8.18, 3.14, 7.3], "O27": [5.9, 0.24, 3.54], "O28": [7.75, 5.28, 1.02], "O29": [0.45, 0.96, 4.21], "O30": [7.29, 3.69, 10.43], "O33": [4.23, 9.0, 7.99], "O35": [4.85, 6.89, 6.41], "O37": [1.94, 5.93, 0.12], "O38": [5.57, 3.62, 8.17], "O39": [6.31, 2.36, 5.23], "O40": [8.03, 4.26, 3.26], "O41": [3.59, 10.94, 11.1], "O42": [10.39, 3.88, 4.92], "O43": [4.56, 8.12, 10.44], "O44": [4.03, 3.77, 2.38], "O45": [0.76, 4.72, 8.19], "O47": [7.92, 1.28, 8.91], "O48": [0.5, 0.1, -0.01], "O50": [8.58, 1.86, 4.68], "O51": [9.95, 0.13, 6.63], "O53": [6.64, 10.6, 0.64], "O54": [9.27, 5.31, 8.88], "O55": [4.62, 5.9, 11.55], "O57": [7.76, 7.8, 2.5], "O58": [3.2, 4.63, 9.8], "O59": [2.0, 3.35, 4.64], "O61": [2.59, 6.85, 2.99], "O63": [4.65, 3.19, 11.16], "O64": [10.96, 9.49, 4.13], "O66": [2.67, 9.69, 2.91], "O67": [6.35, 2.28, 1.71], "O68": [5.43, 11.79, 9.56], "O69": [3.94, 1.08, 1.76], "O70": [1.93, 10.96, 6.57], "O71": [5.1, 8.24, 1.62], "O72": [7.1, 8.0, 7.1], "Zr74": [4.74, 4.82, 6.68], "Zr75": [8.77, 6.17, 2.72], "Zr78": [8.24, 10.77, 10.63], "Zr79": [2.29, 10.84, 1.31], "Zr81": [5.18, 1.28, 11.54], "Zr82": [6.04, 7.89, 8.83], "Zr83": [0.94, 4.37, 6.14], "Zr84": [8.9, 3.14, 9.25], "Zr87": [2.83, 1.89, 6.21], "Zr90": [9.5, 0.12, 4.48], "Zr92": [8.24, 3.68, 5.25], "Zr94": [6.65, 7.04, 5.34], "Zr95": [6.4, 1.71, 7.7], "Zr99": [11.1, 9.35, 10.71], "Zr102": [3.67, 10.71, 9.04], "Zr104": [3.01, 7.73, 6.71], "Zr105": [3.23, 5.0, 3.79], "Zr106": [5.58, 4.67, 10.02], "Zr107": [3.15, 6.69, 9.96], "Be108": [4.92, 7.32, 0.39]}}, {"charge": "−2", "unpaired_electrons": 0, "lowest_of_the_charges_tried_at_fermi_levels": "above 1.88 eV", "formation_energy_in_r2scan_ev": 8.87, "correction_included_in_hse06_ev": 0.7, "bonds_of_the_added_Be": "O at 1.54, O at 1.57, O at 1.62 Å", "unpaired_electrons_tried_in_either_method": [0], "starts": {"HSE06": 2, "r²SCAN": 14}, "largest_force_ev_per_angstrom": 0.047, "relaxed_positions_of_atoms_that_moved_over_0.15_angstrom": {"O1": [4.84, 6.24, 3.83], "O2": [1.52, 9.93, 9.2], "O6": [3.03, 3.58, 7.22], "O7": [1.08, 1.57, 1.89], "O8": [3.64, 0.91, 4.53], "O9": [8.85, 1.72, 11.35], "O10": [1.92, 7.1, 8.36], "O11": [4.48, 0.85, 6.97], "O12": [4.36, 3.57, 4.87], "O14": [10.67, 6.74, 3.47], "O16": [6.61, 5.01, 5.82], "O17": [9.9, 2.98, 1.97], "O18": [4.79, 6.14, 8.67], "O19": [7.37, 9.39, 9.29], "O21": [6.9, 10.71, 6.75], "O22": [6.98, 6.51, 10.05], "O25": [8.59, 10.56, 2.93], "O26": [8.3, 3.17, 7.28], "O27": [5.86, 0.23, 3.51], "O28": [7.75, 5.26, 1.04], "O29": [0.51, 0.76, 4.32], "O30": [7.29, 3.72, 10.42], "O33": [4.19, 8.92, 8.03], "O35": [4.83, 6.8, 6.32], "O37": [1.93, 6.06, 0.03], "O38": [5.58, 3.6, 8.12], "O39": [6.55, 2.22, 5.51], "O40": [7.95, 4.22, 3.28], "O41": [3.49, 10.92, 11.12], "O42": [10.3, 3.99, 5.03], "O43": [4.58, 8.14, 10.46], "O44": [4.0, 3.77, 2.31], "O47": [7.89, 1.32, 8.9], "O48": [0.44, 0.14, -0.05], "O50": [9.15, 1.92, 4.34], "O51": [9.89, 0.1, 6.63], "O53": [6.59, 10.61, 0.64], "O54": [9.25, 5.34, 8.89], "O55": [4.61, 5.89, 11.53], "O57": [7.77, 7.75, 2.49], "O58": [3.18, 4.65, 9.76], "O59": [1.83, 3.31, 4.55], "O63": [4.64, 3.17, 11.09], "O64": [10.96, 9.38, 4.13], "O66": [2.69, 9.69, 2.92], "O67": [6.29, 2.26, 1.7], "O68": [5.37, 11.69, 9.59], "O69": [3.82, 1.11, 1.75], "O70": [1.95, 10.87, 6.62], "O71": [5.13, 8.22, 1.62], "O72": [7.1, 7.9, 7.15], "Zr74": [4.72, 4.73, 6.55], "Zr75": [8.77, 6.11, 2.74], "Zr76": [0.05, 2.55, 3.58], "Zr78": [8.2, 10.83, 10.63], "Zr79": [2.17, 10.82, 1.33], "Zr81": [5.09, 1.24, 11.5], "Zr82": [6.06, 7.88, 8.9], "Zr83": [0.92, 4.33, 6.13], "Zr87": [2.78, 1.83, 6.18], "Zr88": [1.77, 9.98, 4.75], "Zr90": [9.52, -0.06, 4.5], "Zr92": [8.12, 3.52, 5.25], "Zr94": [6.68, 7.03, 5.38], "Zr95": [6.44, 1.74, 7.52], "Zr102": [3.65, 10.68, 9.04], "Zr103": [2.94, 4.24, 0.56], "Zr104": [3.03, 7.67, 6.7], "Zr105": [3.13, 4.98, 3.72], "Zr106": [5.56, 4.64, 9.96], "Zr107": [3.18, 6.72, 9.9], "Be108": [4.93, 7.31, 0.4]}}]}